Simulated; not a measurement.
{"formula": "CuAl(SO4)2Cl·14H2O", "space_group": "P-1", "property": "magnetic ground state among collinear orders", "method": {"name": "r²SCAN+rVV10", "program": "dft", "known_error": "On insulators without a U in our tests, it told rightly whether a magnet has a net moment or is an antiferromagnet in 124 of 135, missed measured ordered moments by 0.4 μB on average, and gave an order to 9 of 22 that really have none. Its competing phases and elements may have used any of our builds. Put on one zero, their energies agreed within 0.13 meV per atom in nine of ten, but about one magnetic run in fifty ended in another state."}, "notes": ["The moments are spins alone, and a site's is that within a sphere whose radius is about 0.4 of its atom's shortest bond.", "Without a U, the gap in r²SCAN+rVV10 of a compound with moments on an open d shell can be several times too narrow."], "caution": "Some of these results are doubtful; see the notes after them.", "values": {"magnetic_order": "ferromagnetic", "kind_of_order_is_decided_in_this_method": false, "net_moment_μB_per_formula_unit": 1.0, "magnetisation_T": 0.023, "site_moments_μB": {"Cu": 0.76}, "list_of_orders": [{"order": "spins opposed in all of the Cu–Cu pairs at 6.17 Å, none at 6.25 Å and none at 13.08 Å", "energy_meV_per_magnetic_atom": -0.1}, {"order": "spins opposed in all of the Cu–Cu pairs at 6.17 Å, none at 6.25 Å and all at 13.08 Å", "energy_meV_per_magnetic_atom": -0.1}, {"order": "spins opposed in none of the Cu–Cu pairs at 6.17 Å, all at 6.25 Å and none at 13.08 Å", "energy_meV_per_magnetic_atom": 0.0}, {"order": "spins opposed in none of the Cu–Cu pairs at 6.17 Å, all at 6.25 Å and all at 13.08 Å", "energy_meV_per_magnetic_atom": 0.0}, {"order": "parallel spins", "energy_meV_per_magnetic_atom": 0}]}, "structure": {"cell": {"a": 6.173, "b": 6.253, "c": 13.076, "alpha": 82.81, "beta": 87.81, "gamma": 85.55}, "sites": [["Cu", "1a", 0, 0, 0], ["Al", "1f", 0.5, 0, 0.5], ["H", "2i", 0.0035, 0.3868, 0.9018], ["H", "2i", 0.041, 0.79, 0.8126], ["H", "2i", 0.0837, 1.0359, 0.7814], ["H", "2i", 0.1257, 0.1925, 0.4696], ["H", "2i", 0.2096, 0.3503, 0.9726], ["H", "2i", 0.1717, 0.1914, 0.5896], ["H", "2i", 0.2737, 0.7022, 0.5938], ["H", "2i", 0.3544, 0.9944, 0.106], ["H", "2i", 0.3508, 0.786, 0.367], ["H", "2i", 0.3628, 0.7861, 0.0426], ["H", "2i", 0.379, 0.2762, 0.1812], ["H", "2i", 0.3907, 0.8597, 0.821], ["H", "2i", 0.4197, 0.0148, 0.3071], ["H", "2i", 0.4685, 0.3763, 0.3984], ["S", "2i", 0.0702, 0.5121, 0.3062], ["Cl", "1e", 0.5, 0.5, 0], ["O", "2i", 0.0204, 0.6667, 0.6234], ["O", "2i", 0.077, 0.2898, 0.6961], ["O", "2i", 0.0676, 0.2982, 0.9623], ["O", "2i", 0.0973, 0.4462, 0.201], ["O", "2i", 0.1208, 0.9087, 0.8307], ["O", "2i", 0.2164, 0.1228, 0.5271], ["O", "2i", 0.2862, 0.5514, 0.3435], ["O", "2i", 0.2897, 0.9282, 0.0507], ["O", "2i", 0.3999, 0.9293, 0.3764], ["O", "2i", 0.4228, 0.7322, 0.5679], ["O", "2i", 0.451, 0.1317, 0.1945]], "relaxed_in": "r²SCAN+rVV10", "starting_structure": "a measured one from the Crystallography Open Database"}, "ground_state": {"method": "r²SCAN+rVV10", "program": "dft", "energy_above_hull_meV_per_atom": 1}, "notes_on_the_results": {"notes": ["By their coarse meshes of k-points, the list's energies can be several meV off.", "The lowest orders that were compared lie within 1 meV per magnetic atom of each other, so in this method the crystal would order only below about 10 K, if at all, unless other pairs of spins couple more strongly.", "The magnetic order is undecided, since the lowest states are too close to rank with confidence. One of them has opposed spins and no net moment, and the values are for another.", "No state is clearly lower than this one, of those found from nine collinear starts. The list's distances and energies, per Cu, are from rougher runs with fewer k-points, on the structure relaxed from parallel spins. With the full k-points, and relaxed only where that promised a gain, the best other state lies 0.1 meV per Cu lower. That is so slight that parallel spins are shown by convention. The gap depends on the order: in r²SCAN+rVV10 and on the same k-points, another state, with opposed spins and no net moment, has a gap that is 0.06 eV wider. The list leaves out further states, from 0.0 up."]}}